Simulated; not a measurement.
{"formula": "ScPd2Si2", "space_group": "I4/mmm", "property": "Bader charges", "method": {"name": "r²SCAN, with Bader's analysis of the density", "program": "our DFT code", "known_error": "In our tests on over 100 crystals, our DFT code's and VASP's mean charges of an element differed by 0.01 e in the median, and by about 0.3 e at most, in perchlorates, where our DFT code's match a calculation with all the electrons."}, "notes": ["A Bader charge is not an oxidation state: in a salt it's usually smaller, and in an alloy it also counts how the atoms share the space.", "Our own script averages the atoms' charges, and gives any maximum of the density on a bond between two like atoms of a non-metal or metalloid to those atoms.", "Electrons between the atoms, as in an electride, count as an atom's unless the density has a maximum there."], "values": {"mean_charges_e": {"Sc": 1.64, "Pd": -0.83, "Si": 0.01}, "mean_basin_volumes_Å3": {"Sc": 11.8, "Pd": 18.5, "Si": 15.6}}, "structure": {"cell": {"a": 3.992, "c": 10.04}, "sites": [["Sc", "2a", 0, 0, 0], ["Pd", "4d", 0, 0.5, 0.25], ["Si", "4e", 0, 0, 0.3875]], "relaxed_in": "r²SCAN", "starting_structure": "a calculated one, made by putting other elements into a structure from the Materials Project or the Crystallography Open Database and relaxing it with the learned potential PET-OMat"}, "ground_state": {"method": "r²SCAN", "program": "our DFT code", "energy_above_hull_meV_per_atom": 0, "magnetic_order": "none"}, "run_times": {"this_property": ["Our DFT code, r²SCAN single point with Bader charges (5 atoms, 1,125 k-points): 13 s on 4 vCPUs (Intel Xeon)."]}}